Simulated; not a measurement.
{"material": "amorphous SiO₂/largely crystalline HfO₂ with an oxide layer of Gd, at 10.9×10¹⁴ cations/cm²", "family": "thinner and thicker dipole layers between amorphous silica and largely crystalline hafnia", "design": {"dopant": "Gd", "codopant": null, "share": 50, "cations": 12}, "added_cations_1e14_per_cm2": {"Gd": 10.88}, "method": "Learned potentials made this structure. NEP89 quenched the two films, and PET-MAD relaxed them, and then, with every mass set to 25 u, melted the middle of the stack at 5000 K, held it at 3200 K for 4.5 ps, cooled it to 1400 K in 9 ps and then to 100 K, and relaxed it. r²SCAN in VASP at 420 eV (PAW, Γ point, dipole correction) then relaxed it for up to 12 steps, towards 0.12 eV/Å. Atoms tagged 0 stayed where the potentials put them, and those tagged 2 moved as one body. A threshold shift is the vacuum step of a blank, which is the same stack with a layer of HfO₂, less this stack's. The learned potential is poor for open 4f shells, so it melted Y in place of Gd, and only the DFT relaxation tells the two apart. There Gd is trivalent, with its 4f electrons held in the core, so their levels are left out of the gap. Our DFT code has no PAW file of Eu, Gd or Yb with 4f in the core, so VASP calculated these cells. The undoped ones are our DFT code's. The blank's layer has as many cations as this one. What HSE06 adds to the blank is taken from a blank with eight. No cell was tested for whether bonds still join the silica to the hafnia.", "check_against_measurements": "At this dose the method failed its check. With La, Al and Y, mean shifts from the blank were 0.37 V off, where predicting no shift gives 0.29, though the three came out in the measured order. From the stack with no layer, which wasn't the check's zero, they were 0.20 V off. The measured values were interpolated or scaled from other doses, and the other elements and quantities are unchecked at this one. Measured with Gd alone, in other stacks: about −0.35 V from a cap of unknown dose, though +0.11 V without the gate's silicon overlayer (Caraveo-Frescas et al., Applied Physics Letters, 2012).", "limits": "There is no silicon channel, gate metal or fixed charge, and the layer was put at the interface by hand. The potentials have no explicit long-range electrostatics. PET-MAD's energies favour large dipoles more than r²SCAN's do, so it probably exaggerates differences between layers. The slab's free faces can set its gap. The melt's height is fixed by an assumed volume for each oxide, which the added thickness mostly repeats.", "note": "This is one small glass. Its step scatters from glass to glass by 0.6 to 1.2 V, depending on the layer, so only the mean of many is a prediction. A state's shares are of its weight inside VASP's PAW spheres, and another division would give other shares.", "zero_of_the_shifts": "The blank only adds HfO₂ to HfO₂, which should shift nothing, yet its vacuum step lies 0.41 ± 0.05 V from that of the stack with no layer, for an unknown cause. So the zero of these shifts is unsure by about that much, and those from the blank were mostly more negative than the measured ones.", "threshold_shift_of_all_cells_V": {"mean": -0.701, "standard_error": 0.078, "cells": 128, "mean_from_the_stack_with_no_layer": -0.291}, "r2SCAN": {"vacuum_step_hafnia_less_silica_eV": -1.894, "slab_gap_eV": 3.805, "highest_filled_state_shares": {"O": 0.97, "Si": 0.02, "Hf": 0.0, "Gd": 0.0}, "lowest_empty_state_shares": {"O": 0.15, "Si": 0.0, "Hf": 0.85, "Gd": 0.0}, "threshold_shift_V": 0.034, "largest_force_left_eV_per_angstrom": 0.096, "dopants": {"Gd": {"effective_coordination_number": 5.13, "oxygen_bond_angstrom": 2.287, "share_of_its_oxygens_on_Si": 0.4, "share_of_its_oxygens_on_Hf": 0.57}}, "Si_O_Si_bridges": 41, "oxygens_on_one_Si": 15, "O_O_bonds": 0}, "structure_from_the_learned_potentials": {"cell_angstrom": [10.5, 10.5, 31.0], "elements": "O Si O O O O Si O O O Si O O Si O O Si Si Si O O Si O O O Si Si O Si O O O Si O O Si Si O O Si O Si O Si O O O O Si Si O O Si O O Si O O Si O O O O O O O Si O O O Si O O O Hf O O O O O Hf O O Hf O O Hf O O O Hf O O O Hf O O O Hf O Hf O O O O O O O O O O O Hf O O Hf Hf Hf O O Hf O O Hf Hf Hf Hf Hf Hf Hf O O O Hf Hf Hf O O O O O O Hf O Gd O O O O O O Gd Gd O Gd Gd Gd O O Gd O O O Gd O O O Gd O O Gd O Gd Gd", "tags": "010010001011001101110100101100110100100110001000000100100001011101101111112212221112112212212112212111222112122222112122222121222111111121111212111111111111111111111111111111", "positions_angstrom": [[7.891, 5.193, 6.535], [8.599, 3.007, 12.761], [6.822, 0.282, 8.265], [1.609, 0.13, 8.216], [2.132, 1.048, 10.419], [0.536, 1.276, 6.094], [8.693, 3.921, 7.2], [8.406, 7.182, 8.237], [4.3, 1.408, 12.129], [0.491, 7.145, 8.129], [9.353, 3.057, 9.916], [7.986, 1.961, 9.95], [2.058, 3.404, 5.586], [9.74, 7.282, 9.175], [10.278, 6.176, 10.25], [6.661, 8.71, 10.273], [4.563, 2.6, 8.474], [2.221, 8.264, 11.86], [1.989, 7.694, 17.374], [7.298, 2.09, 13.155], [5.439, 8.671, 7.968], [9.445, 8.48, 11.893], [3.94, 5.146, 5.447], [1.858, 6.798, 5.856], [1.17, 5.038, 12.141], [4.308, 0.776, 6.145], [2.083, 5.547, 13.361], [9.113, 7.436, 13.135], [6.03, 9.64, 9.119], [7.02, 7.79, 6.062], [5.254, 8.57, 12.326], [3.958, 2.606, 9.929], [7.302, 1.797, 8.531], [9.318, 8.416, 10.26], [4.41, 7.724, 5.701], [0.564, 7.515, 6.533], [5.832, 7.539, 11.188], [9.622, 7.086, 5.905], [4.414, 2.258, 5.397], [0.943, 5.094, 10.533], [9.988, 2.174, 13.119], [1.221, 1.483, 9.018], [6.127, 2.892, 8.572], [3.434, 6.524, 6.183], [0.942, 5.858, 14.51], [3.928, 3.719, 7.519], [5.436, 10.142, 5.788], [4.317, 1.161, 7.737], [8.194, 6.815, 6.656], [3.628, 3.622, 5.93], [8.135, 2.38, 7.247], [2.737, 7.013, 12.896], [0.884, 2.815, 6.515], [3.536, 6.479, 7.792], [10.182, 1.58, 9.441], [1.424, 10.497, 6.594], [8.848, 4.271, 8.76], [2.868, 0.084, 5.857], [5.616, 8.594, 6.352], [8.784, 3.695, 11.349], [0.703, 9.109, 6.275], [2.665, 9.6, 12.648], [0.438, 3.657, 10.139], [4.905, 0.037, 10.088], [10.112, 3.799, 6.426], [2.394, 5.439, 9.87], [3.336, 6.685, 9.44], [1.507, 2.741, 8.031], [4.795, 6.794, 10.143], [6.717, 6.46, 11.922], [3.764, 1.163, 10.642], [2.58, 7.953, 10.298], [5.526, 7.309, 15.149], [8.559, 6.092, 20.076], [10.137, 0.694, 24.074], [8.39, 10.078, 23.787], [10.148, 0.919, 22.064], [6.638, 9.756, 25.599], [8.388, 7.354, 23.595], [8.385, 2.104, 23.588], [10.32, 7.51, 14.922], [4.829, 6.541, 19.86], [8.673, 0.661, 19.751], [4.886, 8.608, 25.176], [10.256, 6.13, 21.987], [10.209, 8.615, 21.07], [1.386, 8.61, 25.18], [1.386, 4.831, 23.79], [3.027, 6.519, 17.815], [4.886, 10.079, 23.784], [8.386, 3.355, 25.174], [6.993, 3.065, 20.769], [8.387, 4.829, 23.787], [9.336, 2.8, 16.105], [8.385, 7.552, 21.455], [3.138, 2.063, 25.543], [3.141, 7.314, 25.552], [3.105, 6.22, 21.902], [6.637, 5.943, 24.078], [6.712, 8.572, 21.142], [10.104, 9.84, 19.237], [1.183, 0.698, 19.971], [4.884, 4.83, 23.788], [6.633, 7.315, 25.547], [6.636, 2.063, 25.541], [3.211, 8.714, 21.112], [4.338, 4.159, 18.282], [4.883, 7.355, 23.592], [4.883, 1.312, 19.652], [4.884, 2.104, 23.587], [10.133, 2.062, 25.546], [1.386, 10.08, 23.787], [3.136, 0.694, 24.072], [1.383, 7.357, 23.597], [1.391, 6.356, 19.904], [8.326, 1.692, 21.43], [8.388, 8.607, 25.178], [3.232, 5.225, 19.81], [3.135, 9.756, 25.6], [1.383, 2.107, 23.59], [4.885, 3.355, 25.173], [10.138, 9.754, 25.603], [10.134, 7.312, 25.556], [1.494, 7.57, 21.502], [10.136, 5.945, 24.081], [1.225, 2.05, 21.405], [1.385, 3.357, 25.176], [6.638, 0.692, 24.072], [3.135, 5.945, 24.08], [4.852, 2.275, 17.784], [2.619, 8.533, 16.084], [3.145, 1.266, 21.769], [6.578, 0.859, 22.019], [10.397, 4.94, 20.27], [4.989, 7.62, 21.51], [8.859, 6.512, 17.814], [6.636, 4.503, 25.601], [6.622, 6.168, 21.962], [1.732, 3.819, 20.414], [4.511, 4.037, 20.902], [9.006, 8.319, 18.594], [10.136, 4.502, 25.603], [5.087, 2.212, 21.415], [3.134, 4.503, 25.603], [7.151, 2.882, 15.388], [6.281, 4.762, 15.302], [2.922, 4.304, 13.936], [1.658, 8.962, 18.441], [9.795, 4.701, 18.346], [8.62, 4.205, 13.897], [10.285, 0.542, 17.624], [3.143, 10.439, 19.64], [5.136, 5.887, 16.735], [6.959, 5.912, 17.946], [0.211, 3.496, 14.7], [1.528, 0.087, 16.445], [4.184, 8.727, 14.296], [8.933, 9.938, 12.36], [3.271, 0.93, 17.589], [3.737, 2.15, 14.112], [1.689, 1.522, 14.684], [5.168, 0.137, 14.234], [4.929, 2.477, 15.812], [9.053, 2.364, 18.166], [0.26, 9.448, 14.829], [8.677, 6.819, 15.779], [0.607, 8.482, 12.054], [6.494, 5.037, 20.01], [9.798, 3.082, 20.742], [0.485, 7.173, 16.913], [0.526, 0.204, 13.051], [6.907, 2.392, 17.628], [6.262, 0.179, 12.418], [7.237, 6.228, 14.001]]}, "structure_after_r2SCAN": {"cell_angstrom": [10.5, 10.5, 31.0], "elements": "O Si O O O O Si O O O Si O O Si O O Si Si Si O O Si O O O Si Si O Si O O O Si O O Si Si O O Si O Si O Si O O O O Si Si O O Si O O Si O O Si O O O O O O O Si O O O Si O O O Hf O O O O O Hf O O Hf O O Hf O O O Hf O O O Hf O O O Hf O Hf O O O O O O O O O O O Hf O O Hf Hf Hf O O Hf O O Hf Hf Hf Hf Hf Hf Hf O O O Hf Hf Hf O O O O O O Hf O Gd O O O O O O Gd Gd O Gd Gd Gd O O Gd O O O Gd O O O Gd O O Gd O Gd Gd", "tags": "010010001011001101110100101100110100100110001000000100100001011101101111112212221112112212212112212111222112122222112122222121222111111121111212111111111111111111111111111111", "positions_angstrom": [[7.891, 5.193, 6.535], [8.779, 3.192, 12.734], [6.822, 0.282, 8.265], [1.609, 0.13, 8.216], [2.122, 1.042, 10.471], [0.536, 1.276, 6.094], [8.693, 3.921, 7.2], [8.406, 7.182, 8.237], [4.504, 1.533, 12.052], [0.491, 7.145, 8.129], [9.377, 3.096, 9.908], [7.988, 1.965, 9.961], [2.058, 3.404, 5.586], [9.74, 7.282, 9.175], [10.305, 6.21, 10.278], [6.78, 8.724, 10.19], [4.563, 2.6, 8.474], [2.432, 8.471, 11.642], [2.364, 7.996, 17.331], [7.502, 2.28, 13.197], [5.439, 8.671, 7.968], [9.674, 8.683, 11.805], [3.94, 5.146, 5.447], [1.858, 6.798, 5.856], [1.251, 5.118, 12.184], [4.308, 0.776, 6.145], [2.308, 5.779, 13.227], [9.449, 7.665, 13.087], [6.03, 9.64, 9.119], [7.02, 7.79, 6.062], [5.555, 8.61, 12.302], [3.895, 2.564, 9.894], [7.302, 1.797, 8.531], [9.406, 8.486, 10.211], [4.41, 7.724, 5.701], [0.564, 7.515, 6.533], [6.017, 7.55, 11.136], [9.622, 7.086, 5.905], [4.414, 2.258, 5.397], [0.988, 5.143, 10.56], [10.188, 2.376, 13.016], [1.221, 1.483, 9.018], [6.127, 2.892, 8.572], [3.434, 6.524, 6.183], [1.275, 6.16, 14.453], [3.928, 3.719, 7.519], [5.436, 10.142, 5.788], [4.317, 1.161, 7.737], [8.194, 6.815, 6.656], [3.628, 3.622, 5.93], [8.135, 2.38, 7.247], [2.901, 7.206, 12.654], [0.884, 2.815, 6.515], [3.536, 6.479, 7.792], [10.197, 1.612, 9.486], [1.424, 10.497, 6.594], [8.848, 4.271, 8.76], [2.868, 0.084, 5.857], [5.616, 8.594, 6.352], [8.789, 3.795, 11.284], [0.703, 9.109, 6.275], [2.988, 9.795, 12.368], [0.484, 3.696, 10.171], [4.908, 0.001, 10.073], [10.112, 3.799, 6.426], [2.447, 5.541, 9.945], [3.433, 6.726, 9.42], [1.507, 2.741, 8.031], [4.885, 6.808, 10.174], [6.963, 6.484, 11.818], [3.794, 1.127, 10.67], [2.734, 8.098, 10.091], [5.899, 7.637, 15.096], [9.082, 6.392, 20.003], [10.662, 1.03, 23.963], [8.914, 10.413, 23.676], [10.669, 1.244, 21.976], [7.162, 10.091, 25.488], [8.913, 7.69, 23.484], [8.91, 2.44, 23.477], [10.654, 7.796, 14.852], [5.31, 6.826, 19.744], [9.157, 0.95, 19.707], [5.411, 8.944, 25.065], [10.765, 6.437, 21.898], [10.727, 8.922, 21.017], [1.911, 8.946, 25.069], [1.91, 5.167, 23.679], [3.41, 6.832, 17.759], [5.411, 10.414, 23.674], [8.911, 3.691, 25.063], [7.491, 3.338, 20.712], [8.912, 5.165, 23.677], [9.77, 3.076, 16.048], [8.899, 7.872, 21.34], [3.662, 2.399, 25.432], [3.666, 7.65, 25.441], [3.619, 6.512, 21.816], [7.161, 6.279, 23.968], [7.211, 8.855, 21.025], [10.577, 10.139, 19.18], [1.647, 1.027, 19.877], [5.409, 5.166, 23.678], [7.158, 7.651, 25.436], [7.16, 2.399, 25.431], [3.718, 8.977, 21.038], [4.7, 4.458, 18.188], [5.408, 7.691, 23.481], [5.36, 1.622, 19.551], [5.409, 2.44, 23.477], [10.658, 2.398, 25.436], [1.911, 10.415, 23.676], [3.661, 1.03, 23.962], [1.908, 7.693, 23.486], [1.882, 6.643, 19.842], [8.842, 1.998, 21.356], [8.913, 8.943, 25.067], [3.707, 5.508, 19.746], [3.66, 10.092, 25.489], [1.908, 2.442, 23.479], [5.41, 3.691, 25.063], [10.663, 10.09, 25.492], [10.659, 7.648, 25.445], [2.0, 7.867, 21.41], [10.661, 6.281, 23.971], [1.73, 2.364, 21.307], [1.91, 3.693, 25.065], [7.163, 1.028, 23.961], [3.66, 6.281, 23.97], [5.236, 2.589, 17.718], [2.992, 8.847, 16.056], [3.643, 1.563, 21.676], [7.095, 1.162, 21.931], [10.892, 5.249, 20.187], [5.503, 7.896, 21.398], [9.336, 6.841, 17.763], [7.16, 4.839, 25.49], [7.132, 6.486, 21.864], [2.22, 4.124, 20.338], [5.012, 4.313, 20.798], [9.438, 8.622, 18.617], [10.66, 4.838, 25.493], [5.606, 2.5, 21.309], [3.659, 4.839, 25.492], [7.525, 3.168, 15.396], [6.557, 5.044, 15.29], [3.238, 4.595, 13.775], [2.033, 9.232, 18.427], [10.278, 5.028, 18.276], [8.888, 4.422, 13.829], [10.699, 0.805, 17.556], [3.617, 10.726, 19.546], [5.549, 6.285, 16.756], [7.46, 6.222, 17.877], [0.568, 3.744, 14.52], [1.906, 0.408, 16.299], [4.453, 8.963, 14.195], [9.135, 10.14, 12.25], [3.642, 1.271, 17.516], [4.139, 2.469, 13.997], [2.047, 1.823, 14.495], [5.482, 0.327, 14.117], [5.346, 2.637, 15.76], [9.497, 2.695, 18.136], [0.662, 9.696, 14.651], [9.037, 7.148, 15.748], [0.835, 8.771, 11.833], [7.007, 5.307, 19.903], [10.294, 3.392, 20.652], [0.858, 7.496, 16.844], [0.836, 0.48, 12.806], [7.297, 2.811, 17.66], [6.582, 0.353, 12.289], [7.513, 6.5, 13.939]]}, "run_times": ["melt and quench of 2 cells with the learned potential PET-MAD, 64 runs (174 atoms): 2,160 to 6,438 s each on 4 vCPUs (AMD EPYC, Intel Xeon).", "r²SCAN relaxation in VASP, 128 runs (174 atoms): 1,332 to 7,507 s each on 16 vCPUs (AMD EPYC, Intel Xeon).", "HSE06 single point in VASP, 4 runs (174 atoms): 1,498 to 1,744 s each on 16 vCPUs (AMD EPYC)."]}